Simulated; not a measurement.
{"material": "Hf0.5Zr0.5O2 with Sc on 6.25% of the cation sites and P on 6.25% of the cation sites, stress-free", "series": ["Hf0.5Zr0.5O2 with 2 Sc on cation sites and 2 X on cation sites, in a cell of 32 formula units, stress-free: the element X changes", "Hf0.5Zr0.5O2 with 2 X on cation sites and 2 P on cation sites, in a cell of 32 formula units, stress-free: the element X changes", "Hf0.5Zr0.5O2 with n Sc on cation sites and n P on cation sites, in a cell of 32 formula units, stress-free: the number n changes", "Fluorite oxides with 2 Sc on cation sites and 2 P on cation sites, in a cell of 32 formula units, stress-free: the host changes"], "method": "Plane-wave PAW DFT in our DFT code, with static nuclei, in a neutral periodic cell of 32 formula units, Hf14Zr14Sc2P2O64. Structures were searched with the learned potential PET-MAD, which also proposed the steps, and relaxed on r²SCAN+rVV10's forces at the k-point (¼, ¼, ¼). Values in r²SCAN, PBEsol and LDA are each relaxed again in that functional, on its own lattice, and HSE06's are single points on the r²SCAN+rVV10 structures. Energies, gaps and charges are taken on four k-points that include Γ, after a search for lower electronic states, which also tries spin in the main method, and in the others if the gap is narrow. A gap is between the last filled and the first empty level there, a defect's included. The smooth cutoff is centred at 570 eV, or 510 eV in HSE06. The cell's edges are free and its angles held. The polar phase's long axis is a, its polar and spacer layers alternate along b, and its polar axis is c. Space groups are those of the pure oxides. The starting state was tested for a plateau by relaxing its atoms further, towards 0.001 eV/Å, and then its cell if they moved, and any fall of over 0.5 meV per formula unit was kept. The reversed states and any minimum on a route weren't tested so. The cations are in one fixed quasi-random arrangement. Coordinations are Hoppe's effective ones, with their weighted bond lengths. The dopants' and vacancies' sites aren't searched again in the reversed state, so it can differ in energy. Uniform reversal is a climbing elastic band on which the rows of anions along c are held in step, as is the ions' net shift along a and b. The atoms are otherwise free. A barrier is its top over the starting state. That top wasn't tested for a second unstable direction, so a lower way may lie beside it. The polarisation is half the charge that a reversal moves along c, by Berry phases. Those phases, and the images' and the reversed state's energies, are at (¼, ¼, ¼). The steepest slope is the field along c at which the band's own path would run downhill throughout. Nothing is relaxed in a field, so it only estimates the intrinsic coercive field. Real films switch by nuclei and moving walls, at lower fields.", "known_errors": ["The checks against measurements give mean differences, for r²SCAN+rVV10 unless another method is named. Our marks were set beforehand. A value's is in brackets, and changes between compositions or stresses have to be within 50% of their size, with 80% going the right way.", "The polarisation by the tetragonal route, against spontaneous ones inferred from Y-doped HfO2 films: 12% off on 3 values (mark 20%). This met our marks.", "That polarisation, against √3 times the remanent one of (111) HfO2 films with Ce, Y or Zr: 2.1 times as large on 5 values (mark 20%); the changes are 46% off; 2 of 2 go the right way. This missed our marks. A remanent value counts only the part of a film that is polar and switches.", "The steepest slope of a uniform reversal's energy against its polarisation, on the route where it's least, against the coercive fields along c of (111) HfO2 films with Ce, Y or Zr: 7.7 times as large on 5 values (mark 50%). This missed our marks. Films switch by nuclei and moving walls.", "Barriers have no measured values. Other dopants weren't checked, nor the effects of vacancies or strain.", "VASP's r²SCAN+rVV10 differs by 4% on 22 barriers (of 74 meV per formula unit on average).", "In undoped crystals, on 24 barriers (of 106 meV per formula unit on average), the differences from the RPA are 5% for r²SCAN+rVV10, 7% for r²SCAN, 5% for PBEsol, 9% for LDA and 12% for HSE06.", "The free path is searched twice, the second time harder, and the lower sound one is kept. ", "Our DFT code warns that the Berry phases' mesh is coarse, but 2×2×4 k-points changed 15 polarisations by 0.3% at most.", "Another quasi-random arrangement of the dopants changed 48 uniform barriers by 11% on average, and 37 meV per formula unit at most."], "doubts": ["Some of these results are doubtful; see the notes after them."], "starting_state": {"r²SCAN+rVV10": {"a_b_c_A": [5.251, 5.007, 5.073], "volume_per_cation_site_A3": 33.34, "by_element": {"Sc": {"coordination": 6.2, "bond_A": 2.128, "bader_charge_e": 2.13}, "Hf": {"coordination": 6.5, "bond_A": 2.121, "bader_charge_e": 2.73}, "Zr": {"coordination": 6.5, "bond_A": 2.137, "bader_charge_e": 2.69}, "P": {"coordination": 4.2, "bond_A": 1.609, "bader_charge_e": 3.77}, "O": {"coordination": 3.0, "bond_A": 2.055, "bader_charge_e": -1.37}}, "mean_anion_shifts_from_fluorite_A": {"tetragonal_along_a": 0.355, "polar_along_c": 0.244, "antipolar_along_c": 0.324}}, "gap_eV": {"r²SCAN+rVV10": 4.25, "HSE06": 5.4}}, "uniform_reversal": {"by the tetragonal structure": {"motion": "The threefold oxygens go back through their fluorite sites, and the same layers end polar.", "no_band_to_a_reversed_state": "In r²SCAN+rVV10 the reversed state relaxed to a structure nearer to the tetragonal phase. It ended 0.34 Å rms from the pure tetragonal phase, with 2 atoms over 0.7 Å from its sites, and 12% of the way to the antipolar phase.", "r²SCAN+rVV10": {"tetragonal_minimum": "a distorted one, in which only 43% of the Hf and Zr that could have eight bonds keep them", "anions'_mean_travel_against_the_cations_A": 0.317, "effective_charge_of_an_anion_over_that_travel_e": -1.94, "images": {"charge_switched_uC_per_cm2": [0.0, 6.1, 13.4, 19.9, 24.9, 30.4, 37.3, 45.7, 53.7, 59.2], "energy_meV_per_formula_unit": [0.0, 2.5, 3.3, 47.0, 8.4, 0.0, -9.6, -24.8, -44.3, -53.3], "largest_force_left_eV_per_A": 0.05}}, "top": {"r²SCAN+rVV10": {"a_b_c_A": [5.257, 5.046, 5.09], "volume_per_cation_site_A3": 33.75, "by_element": {"Sc": {"coordination": 6.2, "bond_A": 2.134, "bader_charge_e": 2.13}, "Hf": {"coordination": 6.3, "bond_A": 2.113, "bader_charge_e": 2.73}, "Zr": {"coordination": 6.4, "bond_A": 2.135, "bader_charge_e": 2.69}, "P": {"coordination": 3.5, "bond_A": 1.54, "bader_charge_e": 3.75}, "O": {"coordination": 3.0, "bond_A": 2.056, "bader_charge_e": -1.37}}, "mean_anion_shifts_from_fluorite_A": {"tetragonal_along_a": 0.352, "polar_along_c": 0.145, "antipolar_along_c": 0.247}}, "gap_eV": {"r²SCAN+rVV10": 4.32, "HSE06": 5.46}}}, "with the layers changing roles": {"motion": "The spacer layers turn polar as the polar ones turn into spacers. Halfway is the Pbcn structure, or the tetragonal one where the antipolar shift vanishes.", "no_band_to_a_reversed_state": "In r²SCAN+rVV10 the reversed state relaxed to a structure nearer to the tetragonal phase. It ended 0.33 Å rms from the pure tetragonal phase, with 0 atoms over 0.7 Å from its sites, and 11% of the way to the antipolar phase."}, "across the cation planes": {"motion": "The threefold oxygens go on through a plane of cations, by the Pbcm structure. That moves charge the opposite way to the other two routes.", "no_band_to_a_reversed_state": "In r²SCAN+rVV10 the reversed state relaxed to a structure nearer to the tetragonal phase. It ended 0.41 Å rms from the pure tetragonal phase, with 5 atoms over 0.7 Å from its sites, and 21% of the way to the polar phase."}}, "notes_on_the_results": {"doubts": ["In r²SCAN, the polar phase distorted past our own limits for counting it as that phase, or changed its variant. It ended 0.28 Å rms from the pure polar phase, with 5 atoms over 0.7 Å from its sites, and 16% of the way to the Pbcn phase."]}, "run_times": ["tighter r²SCAN+rVV10 relaxations of the phases in our DFT code, 11 runs (96 atoms): 62 to 214 s each on 8 vCPUs (AMD EPYC 9755).", "one route's r²SCAN+rVV10 relaxations and elastic bands in our DFT code, with starts and steps from PET-MAD, 3 runs (96 atoms): 439 to 1,537 s each on 8 vCPUs (AMD EPYC 9755).", "r²SCAN+rVV10 single points in our DFT code, with a search for lower electronic states and Bader charges (96 atoms): 1,521 s on 8 vCPUs (AMD EPYC 9755).", "the phases, bands and saddle relaxed again in r²SCAN, in our DFT code, with steps from PET-MAD (96 atoms): 280 s on 8 vCPUs (AMD EPYC 9755).", "tighter r²SCAN relaxations of the phases in our DFT code (96 atoms): 227 s on 8 vCPUs (AMD EPYC 9755).", "r²SCAN single points in our DFT code, with a search for lower electronic states (96 atoms): 315 s on 8 vCPUs (AMD EPYC 9755).", "the phases, bands and saddle relaxed again in PBEsol, in our DFT code, with steps from PET-MAD (96 atoms): 187 s on 8 vCPUs (AMD EPYC 9755).", "tighter PBEsol relaxations of the phases in our DFT code (96 atoms): 242 s on 8 vCPUs (AMD EPYC 9755).", "PBEsol single points in our DFT code, with a search for lower electronic states (96 atoms): 96 s on 8 vCPUs (AMD EPYC 9755).", "the phases, bands and saddle relaxed again in LDA, in our DFT code, with steps from PET-MAD (96 atoms): 230 s on 8 vCPUs (AMD EPYC 9755).", "tighter LDA relaxations of the phases in our DFT code (96 atoms): 203 s on 8 vCPUs (Intel Xeon 6975P-C).", "LDA single points in our DFT code, with a search for lower electronic states (96 atoms): 102 s on 8 vCPUs (AMD EPYC 9755).", "HSE06 single points in our DFT code, with a search for lower electronic states (96 atoms): 45 s on one H100.", "r²SCAN+rVV10 single points in our DFT code, with a search for lower electronic states and Berry phases (96 atoms): 788 s on 8 vCPUs (AMD EPYC 9755).", "r²SCAN+rVV10 single points in our DFT code, with a search for lower electronic states (96 atoms): 301 s on 8 vCPUs (AMD EPYC 9755)."]}